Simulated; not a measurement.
{"film": "amorphous In–Ga–Zn oxide (In:Ga:Zn = 1:2:1)", "defect": "one H in an oxygen vacancy", "method": "Plane-wave PAW DFT in VASP 6.6.1, with the potentials In_d, Ga_d_GW, Zn, O and H, at 450 eV, in a periodic amorphous cell of about 72 metal atoms, made self-consistent at the one k-point (¼, ¼, ¼). Each run begins with a rough one in PBEsol, which in a charged cell gives a BRMIX warning, as it starts from neutral atoms. Every run is a single point at a structure that r²SCAN relaxed in our DFT code, in a cell that a learned potential had quenched. A defect's structure is a minimum from a search about one site. It needn't be the lowest there, nor its charge the stable one. The cell has one defect for about 100 O, and a uniform background cancels any charge. Its O are matched to the perfect film's by the least movement, which also names any vacant site, and a distance from the defect is from the nearest of that site and its H. r²SCAN and LAK are meta-GGAs, and HSE06 is a screened hybrid. A quadrupole coupling, as NMR sees it, is C_Q = eQV_zz/h, where V_zz is the largest principal value in size of the electric field gradient at the nucleus, with the atoms at rest and no spin. η is that tensor's asymmetry, from 0 to 1, and near 1 the sign of C_Q means little. Q is 2.85783 for ²H, −25.58 for ¹⁷O, 772 for ¹¹⁵In, 107 for ⁷¹Ga and 122 for ⁶⁷Zn, in mb (Pyykkö, Mol. Phys. 116, 1328, 2018), the last good to 8%. The cores are frozen, so their polarisation is left out. The atoms described are any H, any hydroxyl's O, the nearest metal to any H on metal and, where electrons are trapped, the nearby metal or pair of metals whose spheres gain most s electrons in r²SCAN. Beside an H, those must also match the metals that hold the electrons in our DFT code. If that leaves no O or no metal, the most changed one is added, which is that within 4 Å whose 1s level the defect moves most, up or down. In, Ga and Zn count as bonded to O within 2.65, 2.35 and 2.5 Å, and to H within 2.45, 2.2 and 2.25, and H to O within 1.3.", "film's_making": "The film is modelled by 8 cubic, periodic and stoichiometric cells of 171 atoms, with no surface and no hydrogen of their own. A learned potential cooled each from a melt, at 10 K/ps from 1,900 to 700 K, at no pressure. r²SCAN relaxed the cells to zero pressure, though a cube keeps a shear stress of about 1 GPa, and aged them: it put a vacancy (neutral, and +2) or a proton at each O, or a hydride beside each metal atom, relaxed, undid that and relaxed again, and kept any form that was over 0.04 eV lower with no O–O or metal–metal bond. A wider search can still find lower ones. A sputtered or ALD film isn't made so, and its structure may differ.", "known_errors": "Against PySCF's r²SCAN with all electrons in 11 small molecules, the gradients at In, Ga and Zn were on average 10 to 12% too small with the usual potentials, and 2 to 4% with semicore ones, which free the next s and p shells. With either they were about 4% too small at O, and 3% too large at H. In four cells of amorphous InGaZnO₄, semicore potentials raised In's by 10%, Ga's by 9% and Zn's by 4%. No value here is corrected for that. In five defects' cells with the usual potentials, a cutoff of 600 eV or four k-points moved an element's in r²SCAN by under 1% on average. No larger cell was tried, and no second code has repeated a film.", "lab_check": "Against seven measured couplings of Zn, Ga and O in crystalline oxides and hydroxides, r²SCAN's median miss was 20%, which misses our bar of 15%, LAK's 20% and HSE06's 18%. r²SCAN's were 20 to 26% too small at three Ga, 43% at the one Zn, and up to 17% too large at three O. With semicore potentials, which we tried afterwards, its median miss was 18%. We found none at In or H, or in a film.", "series": "Quadrupole couplings: single H atoms in oxygen vacancies in amorphous In–Ga–Zn oxide (In:Ga:Zn = 1:2:1)", "cell": {"name": "cell 1, site 142", "atoms_with_no_defect": "In18 Ga36 Zn18 O99", "side_Å": 12.86, "film's_density_g/cm³": 5.66}, "charge": "+1", "hydrogen_is": "H on metal", "metals_about_the_vacant_site_in_the_perfect_film": "InGa2", "atoms_within_4_Å_of_the_defect_or_described_below,_by_their_numbers_in_this_cell,_xyz_in_Å": "the vacant site: 0.07 -0.10 0.42; H 170: 0.00 0.00 0.00; Ga 33: -0.11 -1.46 -0.94; In 8: -0.10 1.85 0.41; O 167: 2.31 -0.85 -0.08; O 94: -1.85 -1.63 -0.50; O 110: 1.55 1.35 1.86; O 165: 0.46 -0.78 -2.56; Ga 36: 2.68 -0.10 1.57; O 95: -1.29 2.06 -1.51; In 6: 2.22 0.30 -1.80; O 102: -0.93 2.09 2.33; O 91: 1.42 2.21 -1.64; Zn 54: -3.10 -0.23 -0.58; O 122: 0.57 -3.17 -0.99; In 16: 0.27 0.96 3.66; O 79: 2.04 -0.96 3.20; O 155: -1.00 -0.70 3.93; O 108: -3.44 1.16 0.83; Ga 49: 0.04 2.40 -3.04; O 134: -0.37 3.94 0.19; O 106: -2.25 -2.77 2.26", "about_this_form": ["The film doesn't go back once this defect is undone, so its changes include a lasting rearrangement."], "nuclei": [{"nucleus": "²H of atom 170", "is": "an H on metal", "neighbours_(and_how_many_O_each_metal_has)": "Ga at 1.74 Å (3 O), In at 1.90 Å (5 O); nearest O at 2.46 and 2.52 Å", "C_Q_MHz": {"r²SCAN": 0.074, "LAK": 0.077, "HSE06": 0.078}, "η": {"r²SCAN": 0.03, "LAK": 0.02, "HSE06": 0.04}}, {"nucleus": "¹⁷O of atom 110", "is": "the most changed O within 4 Å", "neighbours_(and_how_many_O_each_metal_has)": "Ga at 1.86 Å (5 O), In at 2.24 Å (5 O), In at 2.26 Å (5 O), In at 2.36 Å (6 O)", "from_the_defect_Å": 2.53, "in_the_perfect_film": "Ga at 1.79 Å (4 O), In at 2.10 Å (5 O), In at 2.20 Å (6 O)", "moved_from_there_Å": 0.39, "in_the_perfect_film_in_r²SCAN": {"C_Q_MHz": 5.58, "η": 0.26}, "C_Q_MHz": {"r²SCAN": 1.91, "LAK": 1.83, "HSE06": 1.97}, "η": {"r²SCAN": 0.58, "LAK": 0.55, "HSE06": 0.6}}, {"nucleus": "⁷¹Ga of atom 33", "is": "the nearest metal to an H on metal", "neighbours": "O at 1.81, 1.84 and 1.85 Å; H at 1.74 Å; nearest metal In at 3.04 Å", "from_the_defect_Å": 1.74, "in_the_perfect_film": "O at 1.79, 1.86, 1.86 and 1.90 Å; nearest metal In at 3.11 Å", "moved_from_there_Å": 0.11, "in_the_perfect_film_in_r²SCAN": {"C_Q_MHz": 17.8, "η": 0.94}, "C_Q_MHz": {"r²SCAN": 28.7, "LAK": 28.8, "HSE06": 29.9}, "η": {"r²SCAN": 0.52, "LAK": 0.51, "HSE06": 0.52}}], "other_atoms_within_4_Å": {"columns": "the atom (and its neighbours), its distance from the defect in Å, C_Q in MHz in the perfect film in r²SCAN, the same here in r²SCAN, LAK and HSE06, and η here in r²SCAN", "rows": ["In 8 (5 O and 1 H, was 5 O) 1.90 -302 299 294 312 0.30", "O 167 (In2Ga) 2.42 6.31 -4.04 -3.87 -4.22 0.86", "O 94 (InGaZn) 2.52 6.06 5.84 5.35 6.09 0.21", "O 165 (InGa2) 2.72 4.78 4.87 4.54 5.08 0.54", "Ga 36 (5 O, was 4 O) 2.85 30.8 19.6 19.6 20.1 0.66", "O 95 (InGa2Zn) 2.86 2.47 2.40 2.33 2.46 0.09", "In 6 (5 O) 2.87 207 211 209 221 0.42", "O 102 (In3) 3.07 5.79 5.90 5.39 6.22 0.30", "O 91 (In2Ga2, was InGa2) 3.10 5.78 2.98 2.85 3.07 0.42", "Zn 54 (4 O, was 5 O) 3.16 31.9 35.0 35.5 35.5 0.83", "O 122 (Ga2Zn) 3.37 5.56 5.34 5.01 5.53 0.84", "In 16 (5 O) 3.41 234 173 171 182 0.46", "O 79 (InGa2) 3.52 4.82 3.51 3.33 3.60 0.39", "O 155 (InGa2) 3.72 6.15 6.09 5.57 6.38 0.26", "O 108 (InGaZn, was In2GaZn) 3.72 -2.52 2.57 -2.47 2.63 0.95", "Ga 49 (5 O) 3.87 22.6 23.4 23.5 24.1 0.07", "O 134 (InGa2Zn) 3.96 -3.27 4.38 4.12 4.54 0.52", "O 106 (In2Ga) 3.98 5.56 5.24 4.77 5.50 0.94"]}, "run_times": ["r²SCAN ground state, with core levels and field gradients, in VASP, 2 runs (171 atoms): 684 to 694 s each on 16 vCPUs (AMD EPYC, Intel Xeon).", "LAK ground state, with core levels and field gradients, in VASP (171 atoms): 543 s on 16 vCPUs (AMD EPYC).", "HSE06 ground state, with core levels and field gradients, in VASP (171 atoms): 4,701 s on 16 vCPUs (AMD EPYC)."]}